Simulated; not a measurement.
{"formula": "MnNi6In", "space_group": "P4/mmm", "property": "orbital make-up of the electronic states", "method": {"name": "r²SCAN, with Löwdin's projections of the states", "program": "our DFT code", "known_error": "In our tests on 61 crystals, our DFT code and VASP agreed within 0.05 eV on a centre and 1 point on a share nine times in ten, but another choice of orbitals often changes a share by 10 to 60% of itself, and typically moves a centre by 0.1 eV, or by 0.3 for an early metal's d and 0.7 for a metal's p."}, "notes": ["Our DFT code projects the states on free atoms' orbitals, made orthogonal by Löwdin's method, and our own script averages over energy, so counts and shares are approximate.", "A shell's centre is the mean energy of the middle 80% of its filled states, over all its element's atoms, and its marks are the means around their 10% and 90% points. Its count includes its share of the bonds, so a formally empty shell has one too.", "Energies are from the Fermi level, and states are counted down to −12 eV, or −17 for In 5s and In 5p. A shell may have gaps between its marks, so its centre is a mean and needn't be a level. Weight in a distant band can pull a mark far out, and the centre too.", "Densities of states are of both spins, and are converged to about 5%, except beside narrow peaks and in dips. Those at the Fermi level are averaged over about 0.1 eV, so beside a steep edge they take in its tail.", "The rest of the states lies in shells that aren't named, such as most elements' outer s, or in no orbital, as between the atoms. Most metals' empty p shells aren't projected on, so their neighbours' counts and shares take in part of that weight.", "These states are calculated without spin–orbit coupling, which would split In 5p.", "The remaining notes are on the crystal's structure and ground state.", "r²SCAN can give a metal moments that are too large, or that the real one lacks, and can choose the wrong order."], "structure": {"cell": {"a": 3.638, "c": 7.202}, "sites": [["Mn", "1a", 0, 0, 0], ["Ni", "1c", 0.5, 0.5, 0], ["Ni", "1d", 0.5, 0.5, 0.5], ["Ni", "4i", 0, 0.5, 0.2373], ["In", "1b", 0, 0, 0.5]], "relaxed_in": "r²SCAN", "starting_structure": "a calculated one from the Alexandria database"}, "values": {"filled_shells": {"Mn 3d": {"electrons_per_atom": 5.7, "centre_eV": -2.57, "lower_mark_eV": -4.5, "upper_mark_eV": -0.7}, "Ni 3d": {"electrons_per_atom": 8.8, "centre_eV": -1.95, "lower_mark_eV": -3.7, "upper_mark_eV": -0.7}, "In 5s": {"electrons_per_atom": 1.3, "centre_eV": -6.79, "lower_mark_eV": -9.3, "upper_mark_eV": -2.2}, "In 5p": {"electrons_per_atom": 2.6, "centre_eV": -4.08, "lower_mark_eV": -7.2, "upper_mark_eV": -1.3}}, "states_at_the_fermi_level_per_eV_per_atom": 0.55, "mean_states_per_eV_per_atom_in_ranges_from_the_fermi_level": {"−1.5 to 0 eV": 1.99, "−0.3 to 0 eV": 0.58, "0 to 0.3 eV": 0.57, "0 to 1.5 eV": 0.47}, "shares_at_the_fermi_level_percent": {"Ni 3d": 76, "Mn 3d": 5, "In 5p": 5, "In 5s": 1, "the rest": 13}, "states_at_the_fermi_level_per_eV_per_atom_of_its_element": {"Mn 3d": 0.23, "Ni 3d": 0.55, "In 5s": 0.057, "In 5p": 0.2}}, "ground_state": {"method": "r²SCAN", "program": "our DFT code", "energy_above_hull_meV_per_atom": 45, "magnetic_order": "ferromagnetic"}, "notes_on_the_results": {"notes": ["Within 1.5 eV of the Fermi level the density of states, per eV and atom and averaged over about 0.1 eV, is highest (3.07) at −1.15 eV. Within 1.5 eV of the Fermi level it is lowest (0.24) at +0.80 eV."]}, "run_times": {"this_property": ["Our DFT code, r²SCAN single point with density of states (8 atoms, 500 k-points, 2,916-point k-mesh for the density of states, spin-polarised): 31 s on 16 vCPUs (AMD EPYC)."]}}